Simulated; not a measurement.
{"formula": "Zn3(AsO4)2", "space_group": "C2/c", "property": "electric field gradients and quadrupole couplings", "method": {"name": "r²SCAN", "program": "dft", "known_error": "In our tests on 74 crystals, 83 quadrupole couplings of various elements lay typically 10% from the measured ones, and within 25% four times in five, though small ones can be far off."}, "notes": ["The gradients are for atoms at rest. Vzz is the tensor's principal value of largest size. A coupling is the size of eQVzz/h, for the isotope's tabulated quadrupole moment Q (Stone, IAEA, INDC(NDS)-0833, 2021). A site's number counts its element's sites in the structure's order.", "The remaining notes are on the crystal's structure and ground state.", "The gap in r²SCAN is typically 20 to 30% too narrow, by our tests."], "structure": {"cell": {"a": 8.408, "b": 5.918, "c": 14.674, "beta": 107.53}, "sites": [["Zn", "4e", 0, 0.2506, 0.25], ["Zn", "8f", 0.2552, 0.0646, 0.932], ["As", "8f", 0.1515, 0.0796, 0.6298], ["O", "8f", 0.0267, 0.0333, 0.3567], ["O", "8f", 0.1003, 0.319, 0.567], ["O", "8f", 0.2089, 0.3934, 0.2615], ["O", "8f", 0.2262, 0.1073, 0.0642]], "relaxed_in": "r²SCAN", "starting_structure": "a guess, made by putting other elements into another crystal's structure, and relaxing or resizing it with learned potentials"}, "values": {"sites": {"Zn1": {"Vzz_1e21_V_per_m2": -5.2, "asymmetry": 0.73, "isotope": "67Zn", "quadrupole_coupling_size_MHz": 15.3, "highest_NQR_line_MHz": 4.25}, "Zn2": {"Vzz_1e21_V_per_m2": -6.6, "asymmetry": 0.6, "isotope": "67Zn", "quadrupole_coupling_size_MHz": 19.5, "highest_NQR_line_MHz": 5.5}, "As": {"Vzz_1e21_V_per_m2": 4.08, "asymmetry": 0.7, "Vzz_axis": "at 89° to its shortest bond (to O)", "isotope": "75As", "quadrupole_coupling_size_MHz": 30.7, "highest_NQR_line_MHz": 16.6}, "O1": {"Vzz_1e21_V_per_m2": 12.3, "asymmetry": 0.73, "isotope": "17O", "quadrupole_coupling_size_MHz": 7.6, "highest_NQR_line_MHz": 2.1}, "O2": {"Vzz_1e21_V_per_m2": 13.6, "asymmetry": 0.43, "isotope": "17O", "quadrupole_coupling_size_MHz": 8.41, "highest_NQR_line_MHz": 2.44}, "O3": {"Vzz_1e21_V_per_m2": 13.2, "asymmetry": 0.61, "isotope": "17O", "quadrupole_coupling_size_MHz": 8.17, "highest_NQR_line_MHz": 2.31}, "O4": {"Vzz_1e21_V_per_m2": 12.5, "asymmetry": 0.67, "isotope": "17O", "quadrupole_coupling_size_MHz": 7.72, "highest_NQR_line_MHz": 2.16}}}, "ground_state": {"method": "r²SCAN", "program": "dft", "energy_above_hull_meV_per_atom": 0, "magnetic_order": "none"}, "notes_on_the_results": {"notes": ["By Löwdin's projections, As's p orbital along the axis of Vzz holds 0.66 electrons, and the two across it 0.66 each on average. These counts move charge from anions to cations, so they compare only between sites with like neighbours, and to about 0.03 electron. In our tests an imbalance of under 0.2 electron followed the gradient poorly."]}, "run_times": {"this_property": ["r²SCAN single point with electric field gradients (26 atoms, 120 k-points): 13 s on 16 vCPUs (AMD EPYC).", "r²SCAN single point (26 atoms, 120 k-points): 18 s on 16 vCPUs (AMD EPYC).", "Together these used 8.3 vCPU-minutes."]}}